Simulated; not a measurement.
{"formula": "La4Ni2Sn5", "space_group": "C2/m", "property": "relaxed structure and formation energy", "method": {"name": "r²SCAN", "program": "dft", "known_error": "On alloys and other crystals with few anions or none in our tests, it missed measured formation enthalpies by 0.05 eV per atom and volumes by 1.5% on average. Its competing phases and elements may have used any of our builds. Put on one zero, their energies agreed within 0.13 meV per atom in nine of ten, but about one magnetic run in fifty ended in another state."}, "notes": ["A learned potential took the relaxation's first steps, and DFT finished it. No distortion of lower symmetry was looked for, except any that an order of spins or orbitals brings, so the crystal may be unstable against one.", "The values with spin–orbit coupling rest on a further run, with no atom moved. All the others leave it out.", "The hull is built from a list of measured and predicted phases of these elements, in the same method. Most of those were relaxed by a learned potential and then loosely by DFT, which in a few left the potential's cell as it was.", "In our tests the cohesive energies of 22 transition metals missed by 0.4 eV per atom on average, and a compound carries its elements' errors in proportion.", "The states at the Fermi level are averaged over about 0.1 eV.", "A label such as La1 counts that element's sites, in the structure's order.", "The formation energy is relative to double hcp La, ferromagnetic fcc Ni and grey Sn.", "Our list of phases has no other structure of this formula, so none was compared.", "r²SCAN puts grey tin, the reference for Sn, about 0.1 eV per atom too far below white tin, the metal (against the real difference in Mehl et al., arXiv:2010.07168). So a metal's formation energy can be about 0.1 eV too high for each Sn atom, as our fit to measured intermetallics also finds, with a wide scatter. That changes its energy above the hull only where elemental Sn is a competing phase."], "structure": {"cell": {"a": 14.509, "b": 4.628, "c": 11.142, "beta": 129.49}, "sites": [["La", "4i", 0.0615, 0, 0.7216], ["La", "4i", 0.3352, 0, 0.7185], ["Ni", "4i", 0.2276, 0, 0.1338], ["Sn", "2a", 0, 0, 0], ["Sn", "4i", 0.3469, 0, 0.0226], ["Sn", "4i", 0.3723, 0, 0.4398]], "relaxed_in": "r²SCAN", "before_relaxation": {"source": "a guess, made by putting other elements into another crystal's structure, and relaxing or resizing it with learned potentials", "space_group": "C2/m", "cell": {"a": 14.413, "b": 4.618, "c": 11.152, "beta": 128.82}, "sites": [["La", "4i", 0.0629, 0, 0.7221], ["La", "4i", 0.333, 0, 0.7162], ["Ni", "4i", 0.228, 0, 0.1363], ["Sn", "2a", 0, 0, 0], ["Sn", "4i", 0.3473, 0, 0.0223], ["Sn", "4i", 0.3735, 0, 0.4427]]}}, "values": {"formation_energy_eV_per_atom": -0.776, "energy_above_hull_meV_per_atom": 0, "cohesive_energy_eV_per_atom": 4.53, "band_gap_eV": 0.0, "states_at_fermi_level_per_eV_per_atom": 0.53, "unenhanced_sommerfeld_coefficient_mJ_per_K2_per_mol_of_atoms": 1.26, "density_g_per_cm3": 7.29, "volume_Å3_per_atom": 26.24, "magnetic_order": "none", "formation_energy_with_spin_orbit_eV_per_atom": -0.779, "band_gap_with_spin_orbit_eV": 0.0, "states_at_fermi_level_with_spin_orbit_per_eV_per_atom": 0.54, "dimensions_of_bonding": 3, "is_polar": false, "nearest_neighbours_Å": {"Ni–Sn": 2.62, "La–Sn": 3.23}, "neighbours": {"La1": "8 Sn at 3.23 to 3.73 Å, 3 Ni (2 at 3.32 and 1 at 3.58 Å) and 4 La (1 at 3.99, 2 at 4.00 and 1 at 4.04 Å)", "La2": "7 Sn at 3.28 to 3.56 Å, 2 Ni at 3.29 Å and 3 La (1 at 3.99 and 2 at 4.00 Å)", "Ni": "5 Sn at 2.62 to 2.69 Å and 4 La (2 at 3.29 and 2 at 3.32 Å)", "Sn1": "2 Ni at 2.62 Å (180° apart), 4 Sn at 3.33 Å and 6 La (4 at 3.37 and 2 at 3.73 Å)", "Sn2": "3 Ni (2 at 2.68 and 1 at 2.69 Å), 5 La (2 at 3.23, 2 at 3.28 and 1 at 3.56 Å) and 4 Sn (2 at 3.33 and 2 at 3.42 Å)", "Sn3": "1 Ni at 2.63 Å, 1 Sn at 3.03 Å and 7 La at 3.28 to 3.47 Å"}, "lowest_mixture_of_other_formulas": [{"formula": "LaNiSn2", "space_group": "Cmcm", "share_of_atoms": 0.509, "formation_energy_eV_per_atom": -0.698, "structure_is_from": "the Materials Project"}, {"formula": "La5Sn4", "space_group": "Pnma", "share_of_atoms": 0.327, "formation_energy_eV_per_atom": -0.928, "structure_is_from": "the Materials Project"}, {"formula": "LaNiSn", "space_group": "Pnma", "share_of_atoms": 0.164, "formation_energy_eV_per_atom": -0.648, "structure_is_from": "the Materials Project"}], "energy_above_that_mixture_meV_per_atom": -11}, "notes_on_the_results": {"notes": ["The relaxed crystal is itself among the listed phases, one built by analogy with a form of La₄Co₂Sn₅.", "No lower state came from starting with parallel or opposed spins."]}, "run_times": {"relaxation_and_ground_state": ["The learned potential PET-OMat, first guess at the structure, which DFT may not use (11 atoms): 9 s on 4 vCPUs (AMD EPYC).", "r²SCAN single point, 4 runs (11 atoms): from 18 s (120 k-points, light settings) to 30 s (30 k-points, spin-polarised) on 4 vCPUs (AMD EPYC), summing to 88 s.", "r²SCAN single point, 9 runs: from 10 s (11 atoms, 120 k-points, spin-polarised, light settings) to 33 s (22 atoms, 72 k-points, spin-polarised, light settings) on 16 vCPUs (AMD EPYC), summing to 3.0 min.", "r²SCAN relaxation (11 atoms, 160 k-points, 5 steps): 20 s on 16 vCPUs (AMD EPYC).", "r²SCAN single point with band energies (11 atoms, 180 k-points, bands at 225 k-points): 26 s on 16 vCPUs (AMD EPYC).", "r²SCAN single point with density of states (11 atoms, 81 k-points, 648-point k-mesh for the density of states): 13 s on 16 vCPUs (AMD EPYC).", "r²SCAN+SOC single point with density of states (11 atoms, 81 k-points, 648-point k-mesh for the density of states): 75 s on 16 vCPUs (AMD EPYC).", "Together these used 91 vCPU-minutes."]}}